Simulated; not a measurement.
{"formula": "ScCuSi", "space_group": "P-62m", "property": "Seebeck coefficient against doping and temperature", "of": {"carriers": "electrons"}, "method": {"name": "Boltzmann equation at a constant relaxation time, on r²SCAN's bands with spin–orbit coupling", "program": "The DFT code and BoltzTraP2 26.3.1", "known_error": "In our tests on six undoped semimetals at 300 K, it had the wrong sign in four, and missed the measured coefficients by 9 to 177 μV/K. In later tests with the DFT code on ScAs and WSi₂, whose bands overlap by over 1 eV, it had the right signs, and missed their small coefficients by up to 7 μV/K. Our only test on a doped crystal whose bands overlap by over 0.1 eV in r²SCAN was Cu₃SbSe₄, which is really a semiconductor, and there it missed measured coefficients by up to 340 μV/K."}, "notes": ["Each mass is that of one parabolic band with as many electrons and the same conductivity or Seebeck coefficient. Those are of the electrons alone, and count the undoped crystal's own among them.", "The values without an axis are for grains of all orientations side by side.", "While one sign of carrier conducts, the coefficient depends on how the relaxation time changes with energy, and not on its length. The second set of values has scattering in proportion to the density of states, which in doped crystals missed measurements by more, nearly always falling short, and sometimes had the wrong sign. Among undoped semimetals it had the measured sign in CoSi, NbP, NbAs, TaAs and ScAs, but on r²SCAN's bands not in Fe₂VAl.", "Doping only moves the Fermi level in the static crystal's bands, which is crude at 10²¹ per cm³. Phonon drag and polarons are left out, and whether the crystal can be so doped or so heated isn't calculated."], "caution": "Some of these results are doubtful; see the notes after them.", "values": {"net_doping_per_cm3": [1e+18, 1e+19, 1e+20, 1e+21], "seebeck_coefficient_microvolt_per_K": {"300 K": [-8, -8, -8, -3], "600 K": [-10, -10, -10, -8], "900 K": [-4, -4, -5, -8]}, "seebeck_coefficient_with_scattering_by_density_of_states_microvolt_per_K": {"300 K": [-10, -10, -10, -2], "600 K": [-14, -14, -13, -5], "900 K": [-13, -13, -12, -5]}, "seebeck_coefficient_by_axis_microvolt_per_K": {"a": {"300 K": [-7, -7, -6, -1], "600 K": [-8, -8, -8, -9], "900 K": [0, 0, -1, -9]}, "c": {"300 K": [-9, -9, -9, -4], "600 K": [-13, -13, -12, -8], "900 K": [-8, -8, -8, -8]}}, "conductivity_over_relaxation_time_1e18_per_ohm_m_s": {"300 K": [97, 97, 98, 100], "600 K": [96, 96, 97, 100], "900 K": [98, 98, 98, 100]}, "conductivity_over_relaxation_time_by_axis_1e18_per_ohm_m_s": {"a": {"300 K": [65, 66, 66, 68], "600 K": [65, 65, 65, 69], "900 K": [67, 67, 67, 69]}, "c": {"300 K": [160, 160, 160, 170], "600 K": [160, 160, 160, 170], "900 K": [160, 160, 160, 170]}}, "undoped_seebeck_coefficient_microvolt_per_K": {"300 K": -8, "600 K": -10, "900 K": -4}, "undoped_seebeck_coefficient_with_scattering_by_density_of_states_microvolt_per_K": {"300 K": -10, "600 K": -14, "900 K": -13}, "undoped_seebeck_coefficient_by_axis_microvolt_per_K": {"a": {"300 K": -7, "600 K": -8, "900 K": 0}, "c": {"300 K": -9, "600 K": -13, "900 K": -8}}, "undoped_conductivity_over_relaxation_time_1e18_per_ohm_m_s": {"300 K": 97, "600 K": 96, "900 K": 98}, "undoped_conductivity_over_relaxation_time_by_axis_1e18_per_ohm_m_s": {"a": {"300 K": 65, "600 K": 65, "900 K": 67}, "c": {"300 K": 160, "600 K": 160, "900 K": 160}}, "undoped_carriers_of_each_sign_per_cm3": {"300 K": 9.2e+20, "600 K": 9.7e+20, "900 K": 1.1e+21}, "fermi_level_above_the_conduction_band_bottom_eV": {"300 K": [0.19, 0.19, 0.2, 0.29], "600 K": [0.19, 0.19, 0.2, 0.29], "900 K": [0.2, 0.2, 0.2, 0.29]}, "conductivity_mass_in_electron_masses": {"300 K": [0.5, 0.51, 0.52, 0.64], "600 K": [0.55, 0.55, 0.56, 0.67], "900 K": [0.62, 0.62, 0.63, 0.72]}, "seebeck_mass_in_electron_masses": {"300 K": [1.1, 1.1, 1.1, 0.78], "600 K": [1.1, 1.1, 1.1, 0.9], "900 K": [1.1, 1.1, 1.1, 0.93]}, "highest_power_factor_over_relaxation_time_1e10_W_per_m_K2_s": {"300 K": 0.66, "600 K": 1.1, "900 K": 0.68}, "doping_at_that_power_factor_per_cm3": {"300 K": 1e+17, "600 K": 7e+19, "900 K": 1e+21}, "seebeck_coefficient_at_that_power_factor_microvolt_per_K": {"300 K": -8, "600 K": -10, "900 K": -8}, "overlap_of_these_bands_eV": 0.71}, "structure": {"cell": {"a": 6.382, "c": 3.935}, "sites": [["Sc", "3f", 0.431, 0, 0], ["Cu", "3g", 0.758, 0, 0.5], ["Si", "1a", 0, 0, 0], ["Si", "2d", "1/3", "2/3", 0.5]], "relaxed_in": "r²SCAN", "starting_structure": "a calculated one from the Materials Project"}, "ground_state": {"method": "r²SCAN", "program": "dft", "energy_above_hull_meV_per_atom": 0, "magnetic_order": "none"}, "notes_on_the_results": {"notes": ["The undoped crystal's own electrons and holes change the coefficient by 10 μV/K or more up to 10²¹ per cm³ at 300 K, up to 10²¹ at 600 K and up to 10²¹ at 900 K, and the second set's often at heavier doping and lower temperature too. Those values hang on the overlap, and on giving electrons and holes the same relaxation time. r²SCAN can close a real gap. HSE06 gives these bands no gap.", "The bands have an overlap of 0.71 eV, against an overlap of 0.71 eV without spin–orbit coupling. A narrow gap or an overlap can change much with the method, and these results with it.", "Within 0.3 eV of their bottom, the conduction bands have minima at a point near k = (0.24, 0.24, 0) (6 valleys). Here k is in the reciprocal axes of the conventional cell. Valleys with a barrier of under 15 meV between them count as one.", "BoltzTraP2 interpolated the bands from 629 k-points that symmetry leaves distinct, and misses further points in and around the overlap by about 2 meV.", "If the real crystal has a gap, even HSE06 may leave it too narrow or closed, since the structure was relaxed without one, which can move the bonds that set it.", "The undoped values hang on the overlap, and the coefficient above all on the assumption that electrons and holes have the same relaxation time.", "The highest power factor is sought among the dopings of 10¹⁷ to 10²¹ per cm³ that give the coefficient the carriers' own sign, and leave the Fermi level within 0.5 eV of the overlap. At 300 and 900 K it is still rising at one of those limits. At 300, 600 and 900 K its coefficient is under 100 μV/K in size, so the carriers' own conduction of heat would leave a poor thermoelectric."]}, "run_times": {"this_property": ["r²SCAN+SOC single point with band energies, 4 runs (9 atoms, 539 k-points): from 26 s (bands at 42 k-points) to 2.3 min (bands at 250 k-points) on 16 vCPUs, summing to 4.4 min.", "BoltzTraP2, band interpolation and Boltzmann transport (9 atoms, 22 bands, 629 irreducible k-points): 39 s on 4 vCPUs (AMD EPYC).", "BoltzTraP2, band interpolation and search for valleys (9 atoms, 22 bands, 629 irreducible k-points): 31 s on 4 vCPUs (AMD EPYC).", "Together these used 75 vCPU-minutes."]}}